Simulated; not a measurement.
{"fragment": "CH3O", "formula": "CH3O", "covered_by": "F*, 12 in the cell, or 10.7 a nm²", "face": "Mo(110)", "about": "Part of a network of reactions for the thermal atomic layer deposition of Mo on itself. The slab was cut from the crystal at rev-vdW-DF2's lattice (a = 3.149 Å), and is 6.7 Å thick, with its lowest 50% of atoms held. In rev-vdW-DF2's tests of this slab with Cl, CO and an adatom, a finer k-mesh than the energies' moved an energy of adsorption by up to 0.03 eV (1.5%), a wider cell (where the site was the same) by 0.02 eV (0.8%), and more held layers by 0.02 eV (0.9%), where the percentages are of those energies' mean size. ", "method": "Plane-wave PAW DFT in our DFT code. rev-vdW-DF2 made the structures and vibrations, from starts that learned potentials proposed, and r²SCAN+rVV10, optB88-vdW and RPBE are single points on those structures. optB88-vdW is close kin to rev-vdW-DF2, so their agreement shows little. RPBE has no dispersion, so it binds large fragments too weakly, to the slab and to each other. A star marks what is adsorbed. Energies are electronic, with no zero-point energy unless they say so. PET-MAD ran with D3 dispersion. The slab is Mo64, with its lowest 32 atoms held, in a cell of 1.12 nm² by 22.5 Å, with a dipole correction. Its k-mesh is 2×2 shifted for structures and 3×3 for energies, which are extrapolated from a Gaussian smearing of 0.2 eV. Each energy had a search for lower electronic states. rev-vdW-DF2's also tested for a magnet, and the other methods have spin only where it found one. In a bond or a structure the slab's atoms are marked (s) and the layer's (l), and z is from the slab's highest atom under the layer alone. Atoms count as bonded within 1.22 times the sum of their covalent radii plus 0.1 Å, and hollows of different stacking aren't told apart. Wavenumbers are with the slab held still, so by the reduced mass the stretch of a bond to one of its atoms is too low, by up to about half where that atom is much the lighter. The layer is held still too, so the stretch of a heavy atom's bond to one of its light atoms can be several times too low. The layer's copies are spectators, and whatever the equation names is added to them. Every structure has that same count, which stay whole on the slab but are arranged anew, and its energy is taken against the layer alone, as its own search arranged it, which needn't be the lowest way. What is added can squeeze the spectators into the rest of a small cell, which can cost more than on a wide face at this coverage. Only a metal atom that is added, bare or in a complex, may bond to spectators, and not if one of its ligands is their like. Any other bond to one counts as another species, and so as another step. Whether such a layer would form, or last at a process's temperature, isn't tested here.", "the_layer_alone_in_rev-vdW-DF2": {"copies_by_their_bonds": {"F to 3 Mo": 8, "F to 2 Mo": 4}}, "known_errors": ["Against 9 binding energies of H, O and small molecules on Ru, Rh and Ir, derived from measurements, the mean absolute error was 0.33 eV (29% of the mean size) in rev-vdW-DF2, 0.49 (43%) in r²SCAN+rVV10, 0.33 (29%) in optB88-vdW and 0.29 (25%) in RPBE. In rev-vdW-DF2, all of them were too strong. RPBE's error is mostly that of NH₃ and two alkanes, which it binds too weakly or not at all. In rev-vdW-DF2, 7 differences between them of over 0.2 eV (0.61 on average) were 25% off, and 100% had the right sign. So rev-vdW-DF2 missed our pass mark (0.2 eV and 25%, with differences under 50% off and 85% right in sign). Trends between faces are barely tested. No measured case had a halogen, a precursor or a large ligand, or was on Mo or a compound.", "That check is of clean faces. Among spectators only two values were checked, water's binding among O on Ru and CO's barrier to burning among O on Rh (with 0.44 of a layer, against the measured 0.5), and the mean absolute error was 0.18 eV (20% of the mean size) in rev-vdW-DF2, 0.33 (37%) in r²SCAN+rVV10, 0.18 (21%) in optB88-vdW and 0.27 (30%) in RPBE. These are too few for a pass.", "A lower arrangement may exist. A fragment that is no step's reactant has seldom had such a start.", "Of 161 random states and tops on covered faces, a search twice as long from another seed found one lower by over 0.1 eV for 29 (18%), by 1.12 eV at most, and only a higher one for 25. It found one for 1 of the 2 that had none.", "In 14 random cases with no spin in the narrower cells, VASP's r²SCAN+rVV10 gave the saddles' heights over their two ends within 0.008 eV of this program's on average (1.0% of their mean size), and 0.04 eV at worst."], "search": "The learned potential PET-MAD relaxed 72 starts, and then 32 changes to the lowest. Some were set aside, as it broke up (1 start). Another learned potential relaxed the lowest again. DFT relaxed 5 of the proposed structures.", "reaction": "CH4(g) + H2O(g) → CH3O* + 1.5 H2(g)", "its_energy_eV": {"covered": {"rev-vdW-DF2": -0.52, "r²SCAN+rVV10": -0.55, "optB88-vdW": -0.64, "RPBE": 0.44, "range": "1.08 eV, 201% of their mean size (0.12 eV without RPBE)", "signs": "differ, but only by RPBE's"}, "clean": {"rev-vdW-DF2": -0.54, "r²SCAN+rVV10": -0.57, "optB88-vdW": -0.63, "RPBE": 0.31}}, "rise_from_the_clean_face_eV": {"rev-vdW-DF2": 0.01, "r²SCAN+rVV10": 0.02, "optB88-vdW": -0.01, "RPBE": 0.13, "range": "0.14 eV, of values near zero (0.03 eV without RPBE)", "signs": "too near zero to tell"}, "in_rev-vdW-DF2": {"bonded": "O to 3 Mo", "bonded_on_the_clean_face": "O to 3 Mo", "bonds_to_the_slab_Å": {"O5–Mo(s)": [2.08, 2.11, 2.26]}, "own_bonds_Å": {"C1–H2": 1.09, "C1–H3": 1.09, "C1–H4": 1.1, "C1–O5": 1.46}, "bader_charge_e": -0.47, "bader_charges_e": {"C1": 0.41, "H2": 0.08, "H3": 0.07, "H4": 0.06, "O5": -1.09}, "work_function_eV": {"the_layer_alone": 5.59, "with_it": 5.21}, "wavenumbers_cm-1": "137 184 195 288 405 445 916 1134 1137 1404 1428 1436 2981 3072 3088", "to_the_nearest_spectators_Å": ["H2–F(l) 2.32", "H4–F(l) 2.42", "O5–F(l) 2.56"], "structure_Å": "C1 0.00 0.00 2.74; H2 -0.86 -0.57 3.11; H3 0.94 -0.42 3.12; H4 -0.09 1.06 3.00; O5 0.02 -0.11 1.28; Mo(s) 1.46 0.73 -0.01; Mo(s) -1.34 0.68 -0.09; Mo(s) -0.33 -2.01 0.11; F(l) -1.74 -2.20 1.70; F(l) -0.65 2.92 1.55; F(l) 1.26 -2.32 1.60"}, "run_times": ["a search for a fragment's layers with the learned potential PET-MAD (90 atoms): 5,253 s on 16 vCPUs (AMD EPYC).", "anneals by molecular dynamics, and relaxations with a learned potential, and not DFT (76 atoms): 202 s on one shared H100.", "relaxations with a learned potential, and not DFT, 2 runs (76 to 81 atoms): 2 to 3 s each on one shared H100.", "rev-vdW-DF2 relaxation of a slab in our DFT code, 10 runs (76 to 81 atoms): 44 to 541 s each on 16 vCPUs (AMD EPYC, Intel Xeon).", "rev-vdW-DF2 single point on a slab in our DFT code, with a search for lower electronic states, 3 runs (76 to 81 atoms): 23 to 728 s each on 16 vCPUs (AMD EPYC, Intel Xeon).", "a search for a fragment's poses with the learned potential PET-MAD (69 atoms): 102 s on 16 vCPUs (AMD EPYC).", "a search for a fragment's poses among spectators with the learned potential PET-MAD (81 atoms): 350 s on 16 vCPUs (Intel Xeon).", "r²SCAN+rVV10 single point on a slab in our DFT code, with a search for lower electronic states, 2 runs (76 to 81 atoms): 183 to 212 s each on 16 vCPUs (AMD EPYC, Intel Xeon).", "optB88-vdW single point on a slab in our DFT code, with a search for lower electronic states, 2 runs (76 to 81 atoms): 45 to 72 s each on 16 vCPUs (AMD EPYC).", "RPBE single point on a slab in our DFT code, with a search for lower electronic states, 2 runs (76 to 81 atoms): 31 to 99 s each on 16 vCPUs (AMD EPYC, Intel Xeon).", "rev-vdW-DF2 force constants of an adsorbate by finite differences in our DFT code (81 atoms): 1,744 s on 16 vCPUs (AMD EPYC)."]}